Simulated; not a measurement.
{"formula": "Ag3AsSe3", "space_group": "R3c", "property": "surface energy and band edges", "of": {"face": "(1 1 -2 0)", "termination": "Ag, with AgSe at 0.55 Å beneath it as cut"}, "method": {"name": "r²SCAN on a slab, with HSE06 for the band edges that are marked so", "program": "dft", "known_error": "In our tests on ten faces, ionisation energies were on average 0.4 eV off in HSE06 and 0.8 in r²SCAN, and up to 1.1 and 1.7 too low (MgO), and seven faces' affinities 0.3 and 0.4 eV off on average, and up to 0.9 and 1.2; the surface energy is untested."}, "notes": ["The slab is bare and stoichiometric. A learned potential (PET-OMat) chose its cut and starting positions, from which r²SCAN relaxed it, with its middle held. A reconstruction may have been missed.", "The remaining notes are on the crystal's structure and ground state.", "A real form can lie above another if it is made at high pressure or temperature. DFT can also misrank two forms, as r²SCAN puts rutile above anatase, and hcp Co above bcc.", "r²SCAN puts Cu's and Ag's filled d levels too high, so such a compound's gap is typically 0.6 to 1.1 eV too narrow, and can close."], "caution": "Some of these results are doubtful; see the notes after them.", "structure": {"cell": {"a": 11.389, "c": 8.957}, "sites": [["Ag", "18b", 0.0306, 0.4071, 0], ["As", "6a", 0, 0, 0.1219], ["Se", "18b", 0.2132, 0.4517, 0.6569]], "relaxed_in": "r²SCAN", "starting_structure": "a measured one from the Crystallography Open Database", "slab": {"atoms": 42, "thickness_A": 17.1, "surface_cell": {"a": 7.22, "b": 8.88, "gamma": 113.3}}}, "values": {"surface_energy_J_per_m2": 0.28, "ionisation_energy_eV": 4.82, "electron_affinity_eV": 3.8, "ionisation_energy_hse06_eV": 5.06, "electron_affinity_hse06_eV": 3.6, "gap_at_face_eV": 1.02, "tensile_surface_stress_averaged_over_directions_N_per_m": -0.6, "outer_atoms_move_out_from_slab_middle_A": {"Ag": -1.03}}, "ground_state": {"method": "r²SCAN", "program": "dft", "energy_above_hull_meV_per_atom": 18, "magnetic_order": "none"}, "notes_on_the_results": {"notes": ["Relaxing forms new Ag–Se bonds of 2.61 Å in place of severed ones.", "It moves Ag atoms by up to 1.4 Å, so the values are of a face that has rearranged, and may no longer end as it was cut.", "The cut breaks 10.2 Ag–Se (2.56 to 2.84 Å) bonds per nm², besides 3.4 Ag–Se (3.43 Å) contacts, for the two new faces together.", "Another cut of this face gives 0.29 J/m².", "The remaining notes are on the crystal's structure and ground state.", "The crystal lies 18 meV per atom above another structure of this formula, in space group Pnma."]}, "run_times": {"this_property": ["The learned potential PET-OMat, first guess at the structure, which DFT may not use (14 atoms): 10 s on 4 vCPUs (AMD EPYC).", "The learned potential PET-OMat, screening and relaxations of candidate slabs, 5 runs (at most 128 atoms): from 1.9 min (1 face) to 11 min (12 faces) on 16 vCPUs, summing to 21 min.", "r²SCAN single point, 8 runs (cell with vacuum): from 24 s (28 atoms, 16 k-points) to 88 s (84 atoms, 6 k-points) on 16 vCPUs (Intel Xeon), summing to 7.4 min.", "r²SCAN single point, 7 runs: from 25 s (14 atoms, 36 k-points) to 82 s (14 atoms, 96 k-points) on 4 vCPUs (Intel Xeon), summing to 5.5 min.", "r²SCAN single point, 2 runs (14 atoms): 11 s (36 k-points) and 39 s (45 k-points) on 4 vCPUs.", "r²SCAN relaxation in a fixed cell, 4 runs (cell with vacuum): from 25 s (28 atoms, 6 k-points, 6 steps) to 4.3 min (42 atoms, 12 k-points, 12 steps) on 16 vCPUs (Intel Xeon), summing to 6.1 min.", "r²SCAN single point with band energies, 2 runs (42 atoms, bands at 20 k-points, cell with vacuum): 92 s (9 k-points) and 1.8 min (16 k-points) on 16 vCPUs (Intel Xeon).", "r²SCAN single point with band energies, 2 runs (14 atoms, bands at 1 k-point): 15 s (3×3×3 k-mesh) and 22 s (54 k-points) on 4 vCPUs (Intel Xeon).", "HSE06 single point with band energies (14 atoms, 54 k-points, bands at 4 k-points): 86 s on 16 vCPUs (AMD EPYC).", "HSE06 single point, 2 runs (28 atoms, cell with vacuum): 53 s (4 k-points) and 2.0 min (6 k-points) on 16 vCPUs (Intel Xeon).", "Together these used 12 vCPU-hours.", "These runs were for 7 cuts of its faces together."]}}